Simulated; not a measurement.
{"formula": "As2Te3", "space_group": "P2_1/m", "property": "pair of antisites", "of": {"defect": "As and Te on each other's sites", "charge": 0}, "method": {"name": "r²SCAN+rVV10 supercell, relaxed in a fixed cell", "program": "dft", "known_error": "It wasn't checked against measurement; in our tests larger cells changed it by up to 0.52 eV, and may change it by more where the two atoms aren't neighbours or leave their sites."}, "notes": ["Two nearby atoms of unlike elements, from among As and Te, were exchanged in a supercell of 80 atoms that repeats every 11.1 Å, and all atoms were relaxed in the fixed cell.", "Only the neutral defect was calculated, though in a crystal with a gap a charged one may cost less.", "An element's sites are numbered in the order in which the structure lists them.", "The values leave out spin–orbit coupling.", "The remaining notes are on the crystal's structure and ground state.", "A real form can lie above another if it is made at high pressure or temperature. DFT can also misrank two forms, as r²SCAN puts rutile above anatase, and hcp Co above bcc.", "With spin–orbit coupling a gap in r²SCAN+rVV10 is usually too narrow, so it needn't be nearer the real one than the gap without."], "caution": "The crystal's structure or ground state is in some doubt; see the notes after the results.", "values": {"energy_to_exchange_two_nearby_atoms_eV": 0.56}, "structure": {"cell": {"a": 7.008, "b": 16.234, "c": 10.328, "beta": 103.06}, "sites": [["As", "2e", 0.386, 0.25, 0.2093], ["As", "2e", 0.6016, 0.25, 0.8171], ["As", "4f", 0.1007, 0.1293, 0.821], ["As", "4f", 0.1053, 0.6209, 0.8076], ["As", "4f", 0.4005, 0.5091, 0.177], ["Te", "2a", 0, 0, 0], ["Te", "2e", 0.208, 0.25, 0.6577], ["Te", "2e", 0.7707, 0.25, 0.3475], ["Te", "2e", 0.9923, 0.25, 0.9927], ["Te", "4f", 0.2181, 0.0007, 0.6581], ["Te", "4f", 0.2716, 0.1243, 0.3479], ["Te", "4f", 0.2895, 0.6249, 0.342], ["Te", "4f", 0.4941, 0.1256, 0.993]], "relaxed_in": "r²SCAN+rVV10", "starting_structure": "a calculated one from the Materials Project"}, "ground_state": {"method": "r²SCAN+rVV10", "program": "dft", "energy_above_hull_meV_per_atom": 16, "magnetic_order": "none"}, "notes_on_the_results": {"notes": ["The cheapest pair is As4–Te3 (2.89 Å), whose exchange takes 0.56 eV.", "The mean distance to the atoms that were nearest to each site goes from 2.85 to 3.00 Å with Te on As4's site (3 Te and 1 As, which end at 2.83 to 3.24 Å) and from 2.84 to 2.64 Å with As on Te3's site (2 As and 1 Te, which end at 2.54 to 2.83 Å).", "The crystal's gap in r²SCAN+rVV10 is 0.40 eV, and the swap leaves no level deep in it, and no free electrons or holes.", "The swap is set against the supercell relaxed without it, which lies 0.17 eV under the undistorted crystal. A learned potential (PET-OMat) gave DFT its first guesses, and found no other low minimum by pushing the atoms around this pair, leaving aside any in which it goes back. Also relaxed: As5–Te6 (3.06 Å), at the same energy; As3–Te5 (2.91 Å), 0.01 eV higher; As3–Te3 (5.29 Å), 0.01 eV higher; As5–Te5 (2.83 Å), 0.02 eV higher; As4–Te6 (2.76 Å), 0.02 eV higher; As4–Te5 (2.73 Å), 0.04 eV higher; As3–Te6 (5.30 Å), 0.04 eV higher; As5–Te3 (5.05 Å), 0.04 eV higher; As2–Te6 (5.29 Å), 0.06 eV higher; As3–Te7 (2.87 Å), 0.06 eV higher; As5–Te7 (2.76 Å), 0.07 eV higher; As3–Te6 (5.29 Å), 0.08 eV higher; and 37 more.", "The remaining notes are on the crystal's structure and ground state.", "The crystal lies 16 meV per atom above another structure of this formula, a measured one (COD 9017478) in space group C2/m, whose strongest bonds, judged by their lengths, form chains.", "The ground state's band edges weren't searched for again with spin–orbit coupling, so its gap with that may be too wide.", "In r²SCAN+rVV10, a gap as narrow as this crystal's is often half the real one, or less."]}, "run_times": {"this_property": ["The learned potential PET-OMat, relaxations of a supercell with an antisite pair (80 atoms, 48 defect positions): 2.7 min on 16 vCPUs (AMD EPYC).", "r²SCAN+rVV10 relaxation in a fixed cell, 6 runs (80 atoms, 6 k-points): from 8 s (8 steps) to 9 s (11 steps) on one H100 GPU, summing to 49 s.", "r²SCAN+rVV10 relaxation in a fixed cell, 47 runs (80 atoms, 6 k-points): from 2.1 min (9 steps) to 11 min (23 steps) on 16 vCPUs, summing to 3.0 h.", "r²SCAN+rVV10 single point, 43 runs (80 atoms): from 6 s to 7 s (both of those: 6 k-points, spin-polarised) on one H100 GPU, summing to 4.2 min.", "r²SCAN+rVV10 single point, 87 runs (80 atoms): from 75 s to 7.7 min (both of those: 6 k-points, spin-polarised) on 16 vCPUs, summing to 3.7 h.", "r²SCAN+rVV10 single point, 2 runs (40 atoms): 34 s (12 k-points) and 3.2 min (40 k-points) on 4 vCPUs.", "Together these used 109 vCPU-hours and 5.1 min of an H100.", "Its runs, timed or not, include those on the perfect crystal."]}}